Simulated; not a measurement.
{"formula": "NbVO4", "space_group": "P2/c", "property": "electronic permittivity and Born charges", "method": {"name": "HSE06 perturbation theory, with the ions held, on the structure from r²SCAN+U (U = 1 eV on V), in its magnetic order", "program": "dft", "known_error": "In our tests of HSE06 on 15 magnetic insulators, beside four in which it gave no value or didn't finish, the electronic permittivity was typically 6% from the measured one, and no crystal's mean error was much over 10%, except in two compounds of Eu, whose values were 20 and 51% too high."}, "notes": ["The indices and the reflectance, at normal incidence, hold well below the gap and above the vibrations, and the polarisability is by Clausius and Mossotti's relation. A single permittivity is a mean over directions, and the single index and the reflectance follow from the mean electronic permittivity. The principal indices are listed lowest first, and the birefringence is their spread.", "Tensors have x along a and y in the plane of a and b, and a Born tensor is that of the atom at its site's listed position, with a row for each direction of the field. An element's sites are numbered in the structure's order.", "The structure's stability wasn't tested in HSE06.", "The remaining notes are on the crystal's structure and ground state.", "In our tests on oxides, the gap in r²SCAN with a U missed measured ones by 0.5 eV on average, and was about as often too wide as too narrow.", "r²SCAN+U can choose the wrong magnetic order, or give one to a crystal that really has none."], "caution": "Some of these results are doubtful; see the notes after them.", "values": {"electronic_permittivity": 5.46, "refractive_index": 2.34, "principal_refractive_indices": [2.271, 2.342, 2.394], "birefringence": 0.122, "reflectance_below_the_gap": 0.16, "electronic_polarisability_Å3_per_formula_unit": 9.36, "electronic_permittivity_tensor": [[5.59, 0, 0.12], [0, 5.16, 0], [0.12, 0, 5.63]], "born_charges_e": [{"site": "Nb", "mean": 6.75, "tensor": [[6.34, 0, -0.4], [0, 6.31, 0], [-0.12, 0, 7.6]]}, {"site": "V", "mean": 4.14, "tensor": [[4.67, 0, 0.75], [0, 4.03, 0], [0.45, 0, 3.72]]}, {"site": "O1", "mean": -2.83, "tensor": [[-2.51, -0.91, -1.11], [-0.81, -2.56, 0.37], [-1.12, 0.33, -3.41]]}, {"site": "O2", "mean": -2.62, "tensor": [[-3.0, -1.59, 0.94], [-1.46, -2.61, 0.4], [0.96, 0.35, -2.25]]}]}, "structure": {"cell": {"a": 4.655, "b": 5.588, "c": 5.044, "beta": 91.82}, "sites": [["Nb", "2e", 0, 0.1814, 0.25], ["V", "2f", 0.5, 0.6566, 0.25], ["O", "4g", 0.2245, 0.1164, 0.5816], ["O", "4g", 0.2696, 0.3831, 0.0891]], "relaxed_in": "r²SCAN+U (U = 1 eV on V)", "starting_structure": "a calculated one from the Open Quantum Materials Database"}, "ground_state": {"method": "r²SCAN+U", "program": "dft", "energy_above_hull_meV_per_atom": 0, "magnetic_order": "antiferromagnetic"}, "notes_on_the_results": {"notes": ["Where the gap without exact exchange is narrow or closed, as it is here, HSE06's electronic permittivity can be far off."]}, "run_times": {"this_property": ["HSE06 single point (24 atoms, 18 k-points, spin-polarised): 3.1 min on 16 vCPUs (Intel Xeon).", "HSE06 DFPT permittivity and Born charges with their ground state (24 atoms, 18 k-points, further k-points of its own for the field's response, spin-polarised): 7.9 min on 32 vCPUs (Intel Xeon).", "Together these used 5.0 vCPU-hours."]}}